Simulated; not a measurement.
{"formula": "LaYMn2Si2C", "space_group": "Cm", "property": "Bader charges", "method": {"name": "r²SCAN, with Bader's analysis of the density", "program": "our DFT code", "known_error": "In our tests on over 100 crystals, our DFT code's and VASP's mean charges of an element differed by 0.01 e in the median, and by about 0.3 e at most, in perchlorates, where our DFT code's match a calculation with all the electrons."}, "notes": ["A Bader charge is not an oxidation state: in a salt it's usually smaller, and in an alloy it also counts how the atoms share the space.", "Our own script averages the atoms' charges, and gives any maximum of the density on a bond between two like atoms of a non-metal or metalloid to those atoms.", "Electrons between the atoms, as in an electride, count as an atom's unless the density has a maximum there.", "The remaining notes are on the crystal's structure and ground state.", "r²SCAN can give a metal moments that are too large, or that the real one lacks, and can choose the wrong order."], "structure": {"cell": {"a": 11.115, "b": 4.036, "c": 7.163, "beta": 129.49}, "sites": [["La", "2a", 0, 0, 0], ["Y", "2a", 0.1315, 0, 0.5821], ["Mn", "2a", 0.3676, 0, 0.2101], ["Mn", "2a", 0.7712, 0, 0.381], ["Si", "2a", 0.4243, 0, 0.6033], ["Si", "2a", 0.7092, 0, -0.0236], ["C", "2a", 0.5742, 0, 0.3118]], "relaxed_in": "r²SCAN", "starting_structure": "a calculated one from the Open Quantum Materials Database"}, "values": {"mean_charges_e": {"La": 1.49, "Y": 1.74, "Mn": 0.42, "Si": -1.17, "C": -1.73}, "mean_basin_volumes_Å3": {"La": 20.8, "Y": 15.5, "Mn": 13.4, "Si": 22.8, "C": 15.2}}, "ground_state": {"method": "r²SCAN", "program": "our DFT code", "energy_above_hull_meV_per_atom": 25, "magnetic_order": "ferrimagnetic"}, "notes_on_the_results": {"notes": ["The remaining notes are on the crystal's structure and ground state.", "Its opposed Mn moments are equal, as in an antiferromagnet, and it counts as ferrimagnetic only because no symmetry relates their sites."]}, "run_times": {"this_property": ["Our DFT code, r²SCAN single point with Bader charges (7 atoms, 720 k-points, spin-polarised): 66 s on 16 vCPUs (AMD EPYC)."]}}